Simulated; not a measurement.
{"formula": "SrHfO3", "space_group": "Pnma", "property": "point defect", "of": {"defect": "O vacancy", "site": ["O", "4c", 0.4849, 0.25, 0.5694]}, "method": {"name": "DD-RSH-CAM supercell at one k-point, with the atoms relaxed from where r²SCAN left them after a search in PBEsol, and corrected for its size, with r²SCAN's changes of energy in a larger supercell of 200 atoms", "program": "VASP 6.6.1, with our DFT code for the band gap and the permittivities, and pydefect 0.10.1 for the correction", "known_error": "Seven anion vacancies' levels were 0.2 eV from measured ones on average; those tests had no larger supercell and no relaxation in the hybrid."}, "notes": ["An element's sites are numbered in the order in which the structure lists them.", "The remaining notes are on the crystal's structure and ground state.", "The gap in r²SCAN is typically 20 to 30% too narrow, by our tests.", "With spin–orbit coupling a gap in r²SCAN is usually too narrow, so it needn't be nearer the real one than the gap without."], "caution": "Some of these results are doubtful; see the notes after them.", "structure": {"cell": {"a": 5.798, "b": 8.164, "c": 5.768}, "sites": [["Sr", "4c", 0.0264, 0.25, 0.4943], ["Hf", "4a", 0, 0, 0], ["O", "4c", 0.4849, 0.25, 0.5694], ["O", "8d", 0.2176, 0.5365, 0.7175]], "relaxed_in": "r²SCAN", "starting_structure": "a calculated one from the Materials Project"}, "values": {"host_band_gap_eV": 7.21, "stable_charges": [2, 1, 0], "further_charges_may_be_stable": true, "transition_levels": [{"charges": "+2/+1", "above_valence_band_eV": 4.41, "below_conduction_band_eV": 2.8}, {"charges": "+1/0", "above_valence_band_eV": 5.29, "below_conduction_band_eV": 1.92}], "capture_of_a_carrier": {"charge_before": 1, "captures": "hole", "zero_phonon_line_eV": 4.41, "relaxation_energy_eV": 1.09, "mean_phonon_energy_meV": 54, "huang_rhys_factor": 20.1, "classical_barrier_to_nonradiative_capture_eV": 2.51, "emission_peak_if_radiative_eV": 3.32, "emission_width_at_300_K_eV": 0.65}}, "ground_state": {"method": "r²SCAN", "program": "our DFT code", "energy_above_hull_meV_per_atom": 0, "magnetic_order": "none"}, "notes_on_the_results": {"notes": ["Charges from +2 to 0 were calculated, in a supercell of 80 atoms whose images lie 11.5 Å apart. There, at one mean-value k-point, away from Γ, VASP relaxed twelve defect structures with PBEsol, and then, with r²SCAN, the best at each charge that the defect held. A relaxation stops, often at its first step in the second functional, once it is predicted to gain under 4 meV more in the first or 8 meV in the second, and that gain is counted. One that runs out of steps may have up to 50 meV left. The size correction (after Kumagai and Oba) uses a static permittivity of 27 to 31 by axis. Each of two sites of O had its own search through the charges. The numbers here are for the site O1, on which the defect costs least in r²SCAN, to within 0.1 eV, in mid-gap.", "VASP then relaxed the perfect cell and three of the defect's structures in DD-RSH-CAM, on the same lattice. The perfect cell's atoms moved by up to 0.02 Å, which gained 0.02 eV, and the defect's structures were given the same moves beforehand. The valence-band top is the perfect cell's highest level, moved by r²SCAN's step from its k-point to the true top. The gap of 7.21 eV is DD-RSH-CAM's by our DFT code on r²SCAN's structure, less the 0.01 eV by which relaxing narrowed it at the cell's k-point. These values leave out spin–orbit coupling, which narrows the ground state's gap by 0.11 eV. DD-RSH-CAM's share of exact exchange falls from 100% at short range to 24% at long range, which is the inverse of the crystal's electronic permittivity, and is half way between at 0.3 Å. Where a band edge is made of d levels whose shell isn't full, DD-RSH-CAM's gap can be far too wide: by 1 to 3 eV in the monoxides from MnO to NiO (Liu et al., 2020, J. Phys.: Condens. Matter 32, 015502). In our tests it is 0.7 eV too wide in TiO₂, whose shell is empty, and in LiCoO₂, whose cobalt has no moment, it is 6.5 eV where HSE06 gives 4.2.", "With r²SCAN, VASP also relaxed the states that are stable or nearly so in a larger supercell, of 200 atoms whose images lie 15.3 Å apart, and corrected them likewise. That changed their energies by −0.11 eV at +2, +0.02 eV at +1 and +0.06 eV at 0. DD-RSH-CAM wasn't run in that cell, and its energies at those charges are given the same changes. A still larger cell might move a level by up to as much again, either way.", "As the Fermi level rises through the gap, the defect's charge goes from +2 to +1, then 0. (+2/+1) lies 4.41 eV above the valence-band top and 2.80 eV below the conduction-band bottom. (+1/0) lies 5.29 eV above the valence-band top and 1.92 eV below the conduction-band bottom. No negative state was found to be stable in the gap.", "Counting from the valence-band top, the study from r²SCAN's energies, in HSE06's gap of 5.9 eV, has (+2/+1) at 3.55 eV; (+1/0) at 4.47 eV. That puts (+2/+1) 2.30 eV and (+1/0) 1.39 eV below HSE06's conduction-band bottom.", "At a charge of +2, its 2 nearest Hf (at first 2.08 Å away) move about 0.25 Å outwards. At a charge of +1, with one unpaired electron and 48% of the atoms' spin on two Hf, its 2 nearest Hf (at first 2.08 Å away) move about 0.15 Å outwards. At a charge of 0, its 2 nearest Hf (at first 2.08 Å away) move about 0.05 Å outwards.", "The defect's own relaxation in DD-RSH-CAM gained 0.03 eV at +2, 0.01 eV at +1 and 0.03 eV at 0.", "At a charge of +1 the defect can capture a hole from the valence-band top, which frees 4.41 eV. The atoms then move, by 2.8 amu^½ Å in mass-weighted distance, and give 1.09 eV to phonons, so the emission peaks at 3.32 eV. Of that relaxation, 0.35 eV is the correction for the cell's size, mostly for the ions' polarisation beyond it. The motion and its forces are only those within the cell. By the forces that set off that motion, the phonons' mean energy is 54 meV, and so the Huang–Rhys factor is 20. That makes the band 0.57 eV wide at half its height in the cold, and 0.65 eV at 300 K. The two states' parabolas cross 2.5 eV up, which is the classical barrier to capture without light. Any error in DD-RSH-CAM's gap passes into these energies. Stiff modes rule the phonons' mean energy, so the Huang–Rhys factor is a lower bound. This hybrid's light wasn't checked against measurement.", "No run was made at a negative charge, since the search stops where PBEsol shows no level of the defect's own for more electrons, so such a state isn't ruled out.", "The levels on the other site are only for information, and are from r²SCAN's energies in the first supercell, counted from HSE06's valence-band top. On O2 it costs 0.02 eV more in mid-gap, and has (+2/+1) at 3.46 eV; (+1/0) at 4.43 eV."]}, "run_times": {"this_property": ["Our DFT code, r²SCAN DFPT permittivity and Born charges with their ground state (20 atoms, 36 k-points, further k-points of its own for the field's response): 71 s on 4 vCPUs (AMD EPYC).", "Our DFT code, RPA@r²SCAN dielectric matrix at one q-point with its ground state (20 atoms, 2 k-points, 1,139 empty bands, 150 eV screening cutoff): 16 s on 16 vCPUs (AMD EPYC).", "Our DFT code, DD-RSH-CAM single point (20 atoms, 24 k-points): 60 s on 16 vCPUs (AMD EPYC).", "Our DFT code, DD-RSH-CAM's screened stand-in single point with band energies (20 atoms, 24 k-points, bands at 5 k-points): 2.7 min on 16 vCPUs (Intel Xeon).", "Our DFT code, r²SCAN single point (20 atoms, 36 k-points): 7 s on 4 vCPUs (AMD EPYC 9R45).", "Our DFT code, HSE06 single point with band energies (20 atoms, 24 k-points, bands at 5 k-points): 2.0 min on 16 vCPUs (AMD EPYC).", "Our DFT code, r²SCAN single point with band energies (20 atoms, 64 k-points, bands at 4 k-points): 17 s on 4 vCPUs (AMD EPYC).", "Our DFT code, r²SCAN DFPT Γ-point phonons, permittivity and Born charges with their ground state (20 atoms, 36 k-points, further k-points of its own for the field's response): 66 s on 16 vCPUs (AMD EPYC).", "pydefect, finite-size charge corrections, 17 runs: 2 to 3 s each on 4 vCPUs (AMD EPYC), summing to 38 s.", "Its runs, timed or not, include those on the perfect crystal, and the semilocal search for the defect's structures."]}}